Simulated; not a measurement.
{"material": "P6₃/mmc Ru(10-10) on P6₃/mmc VP(10-10)", "family": "joints between two conductors", "design": {"substrate": "VP", "film": "Ru", "fit": 1}, "method": "One abrupt interface between two stoichiometric slabs in vacuum, at 0 K, with the film strained to the substrate. Indices are on the axes of each space group's standard setting. Each crystal was relaxed beforehand in r²SCAN+rVV10 in VASP. The learned potential PET-MAD ranked its faces and endings, and with D3 chose the arrangement, and but for magnetic metals and some other magnets set the film's thinning and inner displacements and each slab's far face, which DFT holds as they are. r²SCAN+rVV10 in our DFT code (PAW, 480 eV, dipole correction) relaxed up to 6 Å on each side of the interface, and the same atoms of each slab alone, for up to three pairs of endings. The values are those of the pair with the highest work of separation less the cost of its two cuts, which is the potential's less what the bare slabs gain in DFT.", "check_against_measurements": {"summary": "The works were compared with published values for 30 pairs. The 6 pairs of solid elements, whose values rest on estimated surface energies, were 0.27 J/m² off (root mean square), but the 24 of a metal on a carbide, nitride or boride, mostly measured as liquid drops and then raised by 28% (the median by which the solid metals' calculated surface energies exceed their liquids' measured surface tensions), were 1.3 J/m² too high on average, and their differences hardly beat predicting none (1.15 against 1.26 J/m²). The work functions of 41 faces, nearly all of elements, were 0.31 eV off, and 0.11 eV too low on average. Works between other compounds, and the distance, are unchecked. About a fifth of the library was added after this comparison: most of its magnets, ordered alloys and semimetals, every crystal of over 24 atoms, and those with Pr, Nd or a noble gas.", "properties": {"work of separation": {"bar": "missed, with an error in a change of 1.18 J/m², against a bar of 0.45 and 1.44 for predicting no change", "least_change_taken_as_resolved": "1.45 J/m²"}, "contact potential": {"bar": "missed, with an error in a change of 0.41 eV, against a bar of 0.30 and 0.82 for predicting no change", "least_change_taken_as_resolved": "0.45 eV"}}}, "warnings": ["Nothing tests how far the two crystals would react in time, or whether this interface could be grown. Other faces, endings or oxygen contents can give very different values."], "substrate": {"formula": "VP", "space_group": "P6_3/mmc", "lattice_lengths_A": [3.137, 3.137, 6.195], "face": "(10-10)", "cells_in_the_ending": 1, "outer_planes_before_relaxing": "P, V₂ at 0.9 Å, P at 1.8 Å, P at 2.7 Å", "on_the_relaxed_bare_face": "each element's outermost atom lies at a depth of 0.0 Å for P and 1.0 Å for V", "bare_work_function_eV": 4.9}, "film": {"formula": "Ru", "space_group": "P6_3/mmc", "lattice_lengths_A": [2.699, 2.699, 4.267], "face": "(10-10)", "cells_in_the_ending": 1, "outer_planes_before_relaxing": "Ru, Ru at 0.8 Å, Ru at 2.3 Å", "note": "The lattice lengths are the unstrained crystal's, and the bare levels the strained film's.", "bare_work_function_eV": 4.81}, "fit": "5 cells of Ru(10-10) on 3 of VP(10-10), with [2-423] along [1-21-3], in 58.3 Å² and 110 atoms; the film is strained by +3.7% and −2.4% in the plane and −0.3% along its normal", "values": {"work_of_separation_J_per_m2": 4.39, "shortest_distance_across_A": 2.21, "contact_potential_eV": -0.09}, "standard_errors": {}, "definitions": {"work_of_separation_J_per_m2": "The energy to part the interface into two relaxed slabs, with the film still strained.", "shortest_distance_across_A": "The shortest distance between an atom of the substrate and one of the film.", "contact_potential_eV": "The film's work function less the substrate's, on the bare faces that join."}, "search": ["the learned potential PET-MAD, with D3's dispersion, relaxed 32 placings, and has a work of separation of 4.38 J/m² for this one", "VP ends, before relaxing and in one cell of its face, in P, V₂ at 0.9 Å, P at 1.8 Å, P at 2.7 Å", "Ru ends, before relaxing and in one cell of its face, in Ru, Ru at 0.8 Å, Ru at 2.3 Å"], "other_endings": [], "bonding": "shortest distance across 2.21 Å (Ru–P, the film's atom first); contacts within 1.17 times their covalent radii and 0.7 Å of both atoms' shortest: Ru–P 18.9 per nm² at 2.21–2.88 Å, Ru–V 24.0 per nm² at 2.45–3.17 Å", "structure": {"cell_A": [[3.137, 6.195, 0.0], [-6.275, 6.195, 0.0], [0.0, 0.0, 38.4]], "symbols": "P V V P P V V P P V V P P V V P P V V P P V V P P V V P P V V P P V V P P V V P P V V P P V V P P V V P P V V P P V V P Ru Ru Ru Ru Ru Ru Ru Ru Ru Ru Ru Ru Ru Ru Ru Ru Ru Ru Ru Ru Ru Ru Ru Ru Ru Ru Ru Ru Ru Ru Ru Ru Ru Ru Ru Ru Ru Ru Ru Ru Ru Ru Ru Ru Ru Ru Ru Ru Ru Ru", "substrate_atoms": 60, "positions_from_the_learned_potential_A": [[-1.57, 7.74, 7.27], [-3.14, 6.3, 8.33], [-3.14, 9.19, 8.33], [-1.57, 10.84, 9.02], [-3.14, 7.74, 10.1], [-1.57, 6.17, 10.93], [-1.57, 9.31, 10.93], [-3.14, 4.65, 11.83], [-1.57, 7.74, 12.73], [-3.14, 6.2, 13.63], [-3.14, 9.29, 13.63], [-1.57, 10.84, 14.54], [-3.14, 7.74, 15.43], [-1.55, 6.2, 16.32], [-1.56, 9.28, 16.32], [-3.14, 4.68, 17.18], [-1.54, 7.73, 18.16], [-3.14, 6.24, 18.98], [-3.13, 9.25, 18.98], [-4.7, 4.65, 19.87], [-4.71, 7.74, 7.27], [-0.0, 0.1, 8.33], [-0.0, 2.99, 8.33], [1.57, 4.65, 9.02], [0.0, 1.55, 10.1], [-4.71, 6.17, 10.93], [1.57, 3.12, 10.93], [-3.14, 10.84, 11.83], [-4.71, 7.74, 12.73], [-6.27, 6.2, 13.63], [0.0, 3.1, 13.63], [1.57, 4.65, 14.54], [-0.01, 1.55, 15.44], [-4.72, 6.21, 16.32], [1.55, 3.09, 16.32], [-3.13, 10.82, 17.18], [-4.73, 7.76, 18.16], [-3.11, 12.36, 18.91], [-0.03, 3.06, 19.1], [1.66, 4.56, 19.78], [1.57, 7.74, 7.27], [-0.0, 6.3, 8.33], [-0.0, 9.19, 8.33], [-1.57, 4.65, 9.02], [0.0, 7.74, 10.1], [1.57, 6.17, 10.93], [-1.57, 3.12, 10.93], [-0.0, 4.65, 11.83], [-1.57, 1.55, 12.73], [0.0, 6.2, 13.63], [-3.14, 3.1, 13.63], [-1.57, 4.65, 14.54], [0.02, 7.74, 15.44], [1.56, 6.19, 16.34], [-1.56, 3.1, 16.35], [0.0, 4.65, 17.29], [-1.57, 1.55, 18.17], [0.03, 6.23, 19.11], [-3.16, 3.13, 18.91], [-1.66, 4.73, 19.78], [-1.56, 10.83, 31.13], [-2.5, 3.4, 30.48], [-3.44, 5.26, 28.94], [-1.25, 4.02, 28.19], [-1.56, 10.83, 26.6], [-2.51, 3.4, 25.86], [-3.41, 5.28, 24.28], [-1.23, 4.04, 23.59], [-1.56, 10.83, 22.08], [-2.47, 3.27, 21.34], [-0.31, 2.16, 31.13], [-4.38, 7.12, 30.48], [0.95, 2.78, 28.94], [-3.13, 7.74, 28.19], [-0.31, 2.16, 26.6], [-4.37, 7.12, 25.85], [0.96, 2.77, 24.27], [-3.13, 7.74, 23.48], [-0.29, 2.18, 22.04], [-4.5, 7.14, 20.98], [-2.19, 5.88, 31.13], [0.01, 4.64, 30.48], [-0.93, 6.5, 28.94], [1.26, 5.26, 28.19], [-2.19, 5.88, 26.6], [0.01, 4.64, 25.86], [-0.96, 6.5, 24.27], [1.24, 5.24, 23.59], [-2.24, 5.92, 21.91], [0.0, 4.64, 21.33], [-4.07, 9.59, 31.13], [-1.87, 8.35, 30.48], [-2.82, 10.21, 28.94], [-0.62, 8.97, 28.19], [-4.07, 9.6, 26.6], [-1.89, 8.35, 25.85], [-2.86, 10.19, 24.28], [-0.65, 8.96, 23.56], [-4.02, 9.55, 21.91], [-1.76, 8.33, 20.97], [0.32, 7.12, 31.13], [2.52, 5.88, 30.48], [1.58, 7.73, 28.94], [-5.64, 6.5, 28.19], [0.32, 7.12, 26.6], [2.52, 5.88, 25.86], [1.57, 7.74, 24.28], [-5.61, 6.51, 23.56], [0.3, 7.1, 22.04], [2.49, 6.0, 21.34]], "relaxed_positions_A": [[-1.57, 7.74, 7.27], [-3.14, 6.3, 8.33], [-3.14, 9.19, 8.33], [-1.57, 10.84, 9.02], [-3.14, 7.74, 10.1], [-1.57, 6.17, 10.93], [-1.57, 9.31, 10.93], [-3.14, 4.65, 11.83], [-1.57, 7.74, 12.73], [-3.14, 6.2, 13.63], [-3.14, 9.29, 13.63], [-1.57, 10.84, 14.54], [-3.14, 7.74, 15.44], [-1.55, 6.2, 16.34], [-1.56, 9.28, 16.34], [-3.14, 4.68, 17.19], [-1.53, 7.73, 18.19], [-3.14, 6.24, 19.02], [-3.13, 9.25, 19.02], [-4.7, 4.65, 19.9], [-4.71, 7.74, 7.27], [-0.0, 0.1, 8.33], [-0.0, 2.99, 8.33], [1.57, 4.65, 9.02], [0.0, 1.55, 10.1], [-4.71, 6.17, 10.93], [1.57, 3.12, 10.93], [-3.14, 10.84, 11.83], [-4.71, 7.74, 12.73], [-6.27, 6.2, 13.63], [0.0, 3.1, 13.63], [1.57, 4.65, 14.54], [-0.01, 1.55, 15.44], [-4.72, 6.21, 16.34], [1.55, 3.09, 16.34], [-3.13, 10.81, 17.19], [-4.74, 7.76, 18.19], [-3.13, 12.34, 18.96], [-0.05, 3.05, 19.16], [1.63, 4.54, 19.78], [1.57, 7.74, 7.27], [-0.0, 6.3, 8.33], [-0.0, 9.19, 8.33], [-1.57, 4.65, 9.02], [0.0, 7.74, 10.1], [1.57, 6.17, 10.93], [-1.57, 3.12, 10.93], [-0.0, 4.65, 11.83], [-1.57, 1.55, 12.73], [0.0, 6.2, 13.63], [-3.14, 3.1, 13.63], [-1.57, 4.65, 14.54], [0.01, 7.74, 15.44], [1.56, 6.19, 16.36], [-1.56, 3.1, 16.36], [0.0, 4.65, 17.29], [-1.57, 1.55, 18.19], [0.05, 6.24, 19.16], [-3.14, 3.15, 18.96], [-1.63, 4.75, 19.78], [-1.56, 10.84, 31.16], [-2.5, 3.4, 30.51], [-3.45, 5.26, 28.97], [-1.25, 4.02, 28.22], [-1.57, 10.84, 26.63], [-2.52, 3.4, 25.88], [-3.42, 5.29, 24.29], [-1.23, 4.04, 23.61], [-1.56, 10.84, 22.1], [-2.49, 3.31, 21.31], [-0.31, 2.16, 31.16], [-4.39, 7.12, 30.51], [0.94, 2.78, 28.97], [-3.13, 7.74, 28.22], [-0.31, 2.16, 26.63], [-4.38, 7.12, 25.87], [0.96, 2.77, 24.29], [-3.13, 7.74, 23.51], [-0.33, 2.17, 22.05], [-4.5, 7.17, 20.99], [-2.19, 5.88, 31.16], [0.01, 4.64, 30.51], [-0.94, 6.5, 28.97], [1.26, 5.26, 28.22], [-2.19, 5.88, 26.63], [0.0, 4.64, 25.87], [-0.95, 6.52, 24.29], [1.24, 5.24, 23.61], [-2.25, 5.92, 21.94], [0.0, 4.64, 21.36], [-4.07, 9.6, 31.16], [-1.88, 8.36, 30.51], [-2.82, 10.21, 28.97], [-0.62, 8.98, 28.22], [-4.07, 9.6, 26.63], [-1.89, 8.35, 25.87], [-2.85, 10.19, 24.29], [-0.64, 8.96, 23.55], [-4.02, 9.55, 21.94], [-1.77, 8.3, 20.99], [0.32, 7.12, 31.16], [2.52, 5.88, 30.51], [1.57, 7.74, 28.97], [-5.64, 6.5, 28.22], [0.32, 7.12, 26.63], [2.53, 5.88, 25.88], [1.57, 7.74, 24.32], [-5.63, 6.51, 23.55], [0.34, 7.11, 22.05], [2.5, 5.98, 21.31]], "largest_force_eV_per_A": 0.033}, "run_times": ["structure search with the learned potential PET-MAD and D3 (110 atoms): 98 s on 16 vCPUs (Intel Xeon).", "r²SCAN+rVV10 relaxation of a slab in our DFT code, 3 runs (50 to 110 atoms): 70 to 495 s each on 16 vCPUs (Intel Xeon).", "r²SCAN+rVV10 single point of a slab in our DFT code, 3 runs (50 to 110 atoms): 60 to 321 s each on 16 vCPUs (Intel Xeon)."]}